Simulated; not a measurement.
{"formula": "V5As3", "space_group": "Pnma", "property": "magnetic ground state among collinear orders", "method": {"name": "r²SCAN", "program": "dft", "known_error": "On metals of V to Ni other than oxides and halides in our tests, it told rightly whether a magnet has a net moment or is an antiferromagnet in 82 of 96, made strong magnets' net moments 14% too large on average, and gave moments to 13 of 22 that have no magnetic order. Its competing phases and elements may have used any of our builds. Put on one zero, their energies agreed within 0.13 meV per atom in nine of ten, but about one magnetic run in fifty ended in another state."}, "notes": ["The moments are spins alone, and a site's is that within a sphere whose radius is about 0.4 of its atom's shortest bond.", "A label such as V1 counts that element's sites, in the structure's order.", "Plain r²SCAN's moments in the antiferromagnetic metals that we tested were about right where the measured ones are large, but 1 to 2 μB too high where those are about 2 μB or less. Plain r²SCAN also gives moments, small or large, to many metals that have no magnetic order.", "r²SCAN's large moments on V made several metals' volumes over 5% too large in our tests."], "caution": "Some of these results are doubtful; see the notes after them.", "values": {"magnetic_order": "antiferromagnetic", "kind_of_order_is_decided_in_this_method": true, "net_moment_μB_per_formula_unit": 0.0, "site_moments_μB": {"V1": [1.53, -1.53, 1.3, -1.3], "V2": [1.8, -1.8, 1.77, -1.77], "V3": [1.75, -1.75, 1.68, -1.68], "V4": [1.71, -1.71, 1.66, -1.66], "As1": [0.03, -0.03]}, "list_of_orders": [{"order": "the ground state's order (spins opposed in half of the V1–V2 pairs at 2.69 Å, all of the V3–V4 pairs at 2.71 Å, all of the V1–V2 pairs at 2.84 Å and half of the V2–V2 pairs at 4.82 Å)", "energy_meV_per_magnetic_atom": -5.5}, {"order": "spins opposed in all of the V1–V2 pairs at 2.69 Å, all of the V3–V4 pairs at 2.71 Å, all of the V1–V2 pairs at 2.84 Å and none of the V2–V2 pairs at 4.82 Å", "energy_meV_per_magnetic_atom": 0}, {"order": "spins opposed in 3/4 of the V1–V2 pairs at 2.69 Å, all of the V3–V4 pairs at 2.71 Å, 3/4 of the V1–V2 pairs at 2.84 Å and half of the V2–V2 pairs at 4.82 Å", "energy_meV_per_magnetic_atom": 11.3}]}, "structure": {"cell": {"a": 9.552, "b": 7.669, "c": 6.559}, "sites": [["V", "4c", 0.0118, 0.25, 0.0358], ["V", "4c", 0.2497, 0.25, 0.2935], ["V", "4c", 0.2834, 0.25, 0.8487], ["V", "8d", 0.0723, 0.054, 0.7085], ["As", "4c", 0.4933, 0.25, 0.0776], ["As", "8d", 0.1712, 0.5171, 0.0726]], "relaxed_in": "r²SCAN", "starting_structure": "a calculated one from the Materials Project"}, "ground_state": {"method": "r²SCAN", "program": "dft", "energy_above_hull_meV_per_atom": 25}, "notes_on_the_results": {"notes": ["By their coarse meshes of k-points, the list's energies can be several meV off.", "Learned potentials relaxed some other structures of this formula and put them higher, and DFT didn't calculate them, so one may still be lower.", "Spins are opposed in all of the V3–V4 pairs at 2.68 Å and in all of the V1–V4 pairs at 2.68 Å.", "This is the lowest state found from 90 collinear starts. The list's distances and energies, per V, are from rougher runs with fewer k-points, on the structure relaxed from parallel spins. With the two compared states relaxed and with the full k-points, this state lies 27 meV per V below the state that parallel spins led to. Some spins of a parallel start turned over by themselves, so there is no relaxed parallel state to compare with. The list leaves out further states, from +21 up.", "By our own fit to the orders' energies, the couplings compete. So a non-collinear order, which this search leaves out, is likely to be lower.", "In its magnetic order, a distortion shifts atoms by up to 0.07 Å, which is averaged out in the structure that is given."]}}